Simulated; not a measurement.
{"material": "monolayer SnSe₂ on RhTe₂", "family": "contacts to monolayer semiconductors", "design": {"channel": "SnSe2", "contact": "RhTe2", "face": null}, "system": "monolayer SnSe₂ on RhTe₂", "channel": "SnSe₂", "contact": "RhTe₂", "contact_structure": "1T", "contact_face": "(0001)", "method": "One unstrained sheet on a slab of the contact, relaxed in r²SCAN+rVV10 by our DFT code, with 0.1 eV of Gaussian smearing, from a structure that the learned potential PET-MAD had chosen and relaxed. The free sheet's HSE06 band edges, with spin–orbit shifts from r²SCAN in VASP, are placed by the electrostatic potential at the sheet's innermost atoms. The values are the cells' weighted mean.", "check_against_measurements": {"summary": "Against published spectra of 18 monolayers on clean conductors (such as those of Bruix et al.), hole barriers were 0.20 eV off (root mean square, and 0.64 at worst), and the change from one channel to another 0.13 eV off, while three monolayer transistors' electron barriers (Xing et al. and Liu et al.) were 0.16 to 0.63 eV under the calculated ones. The change from one contact to another is much less sure: in those spectra it was 0.23 eV off, no better than predicting no change (0.20), and in devices, mostly of thicker flakes that were calculated as one sheet, it was 0.34 eV off against 0.42, a gain that rests on one laboratory's series, with only 5 of 14 large calculated changes measured at half their size or more. One more measured contact gave no result, as its relaxation didn't settle. A later comparison, with one spectrum each of MoSSe, WSSe, PtTe₂, phosphorene, arsenene and PbI₂ (such as that of Sakano et al.), was worse: their hole barriers were 0.38 eV off (0.73 for phosphorene), and a change of channel 0.41 eV, against 0.73 for predicting none. Beyond those, only the dichalcogenides of Mo and W, PtSe₂, InSe and GaSe were compared. The other properties, the metallic compounds and most of the other contacts weren't.", "properties": {"electron barrier": {"bar": "missed, with an error of 0.23 eV in a change of contact in spectra, against 0.20 for predicting no change, though it met the bar in devices and, over all the spectra, for a change of channel", "least_change_taken_as_resolved": "0.45 eV"}, "hole barrier": {"bar": "missed, with an error of 0.23 eV in a change of contact in spectra, against 0.20 for predicting no change, though it met the bar in devices and, over all the spectra, for a change of channel", "least_change_taken_as_resolved": "0.45 eV"}}, "failed": {"a barrier's change between two contacts, against spectra": "an error in a change of 0.23 eV, against a bar of 0.40 and 0.20 for predicting no change, though it beat that against devices"}}, "limits": "This is an ideal, clean and static contact to an undoped sheet, unlike a metal that is evaporated straight onto one. The free sheet's edges are moved rigidly, which leaves out the contact's screening of the gap and the mixing of their states. Barriers read from transistors can be far lower. Only pure Fe, Co and Ni have spin, and no charge density wave is looked for, though a contact's free top layer can relax into one. The sheet can shift one thin slab's work function by up to about 0.3 eV.", "definitions": "The electron barrier is the sheet's conduction edge less the Fermi level, and the hole barrier the Fermi level less its valence edge. The spacing is between the two facing planes of atoms. The work of separation parts the two without letting either relax.", "free_sheet": {"structure": "1T", "lattice_A": [3.816, 3.816], "ionisation_energy_eV": 6.482, "electron_affinity_eV": 5.047}, "values": {"electron_barrier_eV": 0.137, "hole_barrier_eV": 1.298, "work_function_of_slab_underside_eV": 5.177, "vacuum_level_change_on_adding_sheet_eV": 0.004, "rigid_work_of_separation_J_per_m2": 0.34, "spacing_between_outer_planes_A": 3.063}, "cells": [{"contact_thickness": "2 layers", "contact_strains": [-0.0266, -0.0266], "area_A2": 12.61, "weight": 0.332, "values": {"electron_barrier_eV": 0.088, "hole_barrier_eV": 1.347, "work_function_of_slab_underside_eV": 5.142, "vacuum_level_change_on_adding_sheet_eV": -0.015, "rigid_work_of_separation_J_per_m2": 0.364, "spacing_between_outer_planes_A": 2.9}, "largest_force_eV_per_A": 0.003, "structure_from_learned_potential": {"cell_A": [[3.816, 0.0, 0.0], [-1.908, 3.305, 0.0], [0.0, 0.0, 28.746]], "symbols": ["Sn", "Se", "Se", "Te", "Rh", "Te", "Te", "Rh", "Te"], "positions_A": [[1.91, 1.127, 20.177], [1.908, 3.331, 21.746], [3.816, 2.23, 18.58], [-0.0, 0.024, 15.606], [1.907, 1.123, 14.153], [0.0, 2.229, 12.691], [0.0, 0.0, 9.929], [1.908, 1.102, 8.492], [0.0, 2.203, 7.0]]}, "structure_after_dft": {"cell_A": [[3.816, 0.0, 0.0], [-1.908, 3.305, 0.0], [0.0, 0.0, 28.746]], "symbols": ["Sn", "Se", "Se", "Te", "Rh", "Te", "Te", "Rh", "Te"], "positions_A": [[1.908, 1.113, 20.084], [1.908, 3.317, 21.66], [3.816, 2.214, 18.488], [0.001, 0.005, 15.588], [1.909, 1.106, 14.162], [0.001, 2.208, 12.703], [0.0, 0.0, 9.997], [1.908, 1.102, 8.584], [0.0, 2.203, 7.092]]}}, {"contact_thickness": "2 layers", "contact_strains": [0.0132, 0.0132], "area_A2": 163.96, "weight": 0.668, "values": {"electron_barrier_eV": 0.162, "hole_barrier_eV": 1.273, "work_function_of_slab_underside_eV": 5.195, "vacuum_level_change_on_adding_sheet_eV": 0.013, "rigid_work_of_separation_J_per_m2": 0.328, "spacing_between_outer_planes_A": 3.143}, "largest_force_eV_per_A": 0.005, "structure_from_learned_potential": {"cell_A": [[-3.816, 13.22, 0.0], [-9.54, -9.915, 0.0], [0.0, 0.0, 28.48]], "symbols": ["Sn", "Se", "Se", "Sn", "Se", "Se", "Sn", "Se", "Se", "Sn", "Se", "Se", "Sn", "Se", "Se", "Sn", "Se", "Se", "Sn", "Se", "Se", "Sn", "Se", "Se", "Sn", "Se", "Se", "Sn", "Se", "Se", "Sn", "Se", "Se", "Sn", "Se", "Se", "Sn", "Se", "Se", "Te", "Te", "Te", "Te", "Te", "Te", "Te", "Te", "Te", "Te", "Te", "Te", "Rh", "Rh", "Rh", "Rh", "Rh", "Rh", "Rh", "Rh", "Rh", "Rh", "Rh", "Rh", "Te", "Te", "Te", "Te", "Te", "Te", "Te", "Te", "Te", "Te", "Te", "Te", "Te", "Te", "Te", "Te", "Te", "Te", "Te", "Te", "Te", "Te", "Te", "Te", "Rh", "Rh", "Rh", "Rh", "Rh", "Rh", "Rh", "Rh", "Rh", "Rh", "Rh", "Rh", "Te", "Te", "Te", "Te", "Te", "Te", "Te", "Te", "Te", "Te", "Te", "Te"], "positions_A": [[-16.441, -3.991, 19.827], [-16.438, -1.797, 21.411], [-14.518, -2.868, 18.249], [-18.336, -0.701, 19.86], [-18.344, 1.526, 21.417], [-16.447, 0.408, 18.238], [-20.242, 2.618, 19.841], [-20.262, 4.832, 21.397], [-18.34, 3.738, 18.236], [-14.531, -0.678, 19.826], [-14.541, 1.514, 21.411], [-12.617, 0.414, 18.243], [-16.451, 2.617, 19.836], [-16.475, 4.825, 21.432], [-14.565, 3.75, 18.273], [-18.36, 5.936, 19.833], [-18.376, 8.13, 21.418], [-16.437, 7.083, 18.289], [-12.641, 2.612, 19.847], [-12.629, 4.799, 21.452], [-10.762, 3.705, 18.251], [-14.554, 5.925, 19.918], [-14.547, 8.135, 21.48], [-12.649, 7.021, 18.334], [-16.44, 9.253, 19.891], [-16.442, 11.453, 21.429], [-14.487, 10.33, 18.307], [-8.808, 2.613, 19.81], [-8.801, 4.794, 21.412], [-6.912, 3.737, 18.218], [-10.72, 5.902, 19.892], [-10.698, 8.112, 21.464], [-8.842, 6.998, 18.264], [-12.611, 9.23, 19.941], [-12.604, 11.461, 21.446], [-10.7, 10.289, 18.289], [-14.52, 12.546, 19.856], [-14.52, 14.74, 21.408], [-12.6, 13.612, 18.232], [0.077, 0.012, 15.072], [-1.963, 6.633, 15.042], [-2.823, 2.731, 15.065], [-3.774, -1.051, 15.1], [-4.74, -4.835, 15.077], [-4.781, 9.4, 15.096], [-5.725, 5.535, 15.117], [-6.666, 1.689, 15.163], [-7.658, -2.107, 15.074], [-8.542, -5.991, 15.008], [-9.478, 4.49, 15.123], [-10.514, 0.598, 15.122], [-2.15, 0.541, 13.729], [-4.192, 7.192, 13.726], [-5.077, 3.321, 13.796], [-6.01, -0.482, 13.775], [-6.969, -4.292, 13.741], [-6.964, 9.999, 13.696], [-7.927, 6.158, 13.762], [-8.888, 2.247, 13.817], [-9.903, -1.602, 13.762], [-10.809, -5.491, 13.751], [-11.695, 4.992, 13.759], [-12.711, 1.098, 13.721], [-5.355, 11.604, 12.327], [-3.505, 4.982, 12.414], [-4.401, 1.144, 12.424], [-5.382, -2.655, 12.376], [-10.149, 6.704, 12.41], [-6.371, 7.792, 12.35], [-7.301, 3.916, 12.464], [-8.265, 0.055, 12.452], [-9.228, -3.795, 12.41], [-10.117, -7.68, 12.402], [-11.095, 2.783, 12.422], [-12.108, -1.09, 12.368], [0.0, 0.0, 9.695], [-1.908, 6.61, 9.695], [-2.862, 2.754, 9.695], [-3.816, -1.102, 9.695], [-4.77, -4.957, 9.695], [-4.77, 9.364, 9.695], [-5.724, 5.508, 9.695], [-6.678, 1.652, 9.695], [-7.632, -2.203, 9.695], [-8.586, -6.059, 9.695], [-9.54, 4.407, 9.695], [-10.494, 0.551, 9.695], [-2.226, 0.551, 8.365], [-4.134, 7.161, 8.365], [-5.088, 3.305, 8.365], [-6.042, -0.551, 8.365], [-6.996, -4.407, 8.365], [-6.996, 9.915, 8.365], [-7.95, 6.059, 8.365], [-8.904, 2.203, 8.365], [-9.858, -1.652, 8.365], [-10.812, -5.508, 8.365], [-11.767, 4.957, 8.365], [-12.721, 1.102, 8.365], [-5.406, 11.567, 7.0], [-3.498, 4.957, 7.0], [-4.452, 1.102, 7.0], [-5.406, -2.754, 7.0], [-10.176, 6.61, 7.0], [-6.36, 7.712, 7.0], [-7.314, 3.856, 7.0], [-8.268, 0.0, 7.0], [-9.222, -3.856, 7.0], [-10.176, -7.712, 7.0], [-11.13, 2.754, 7.0], [-12.085, -1.102, 7.0]]}, "structure_after_dft": {"cell_A": [[-3.816, 13.22, 0.0], [-9.54, -9.915, 0.0], [0.0, 0.0, 28.48]], "symbols": ["Sn", "Se", "Se", "Sn", "Se", "Se", "Sn", "Se", "Se", "Sn", "Se", "Se", "Sn", "Se", "Se", "Sn", "Se", "Se", "Sn", "Se", "Se", "Sn", "Se", "Se", "Sn", "Se", "Se", "Sn", "Se", "Se", "Sn", "Se", "Se", "Sn", "Se", "Se", "Sn", "Se", "Se", "Te", "Te", "Te", "Te", "Te", "Te", "Te", "Te", "Te", "Te", "Te", "Te", "Rh", "Rh", "Rh", "Rh", "Rh", "Rh", "Rh", "Rh", "Rh", "Rh", "Rh", "Rh", "Te", "Te", "Te", "Te", "Te", "Te", "Te", "Te", "Te", "Te", "Te", "Te", "Te", "Te", "Te", "Te", "Te", "Te", "Te", "Te", "Te", "Te", "Te", "Te", "Rh", "Rh", "Rh", "Rh", "Rh", "Rh", "Rh", "Rh", "Rh", "Rh", "Rh", "Rh", "Te", "Te", "Te", "Te", "Te", "Te", "Te", "Te", "Te", "Te", "Te", "Te"], "positions_A": [[-16.436, -3.997, 19.748], [-16.429, -1.807, 21.34], [-14.51, -2.871, 18.17], [-18.334, -0.706, 19.798], [-18.346, 1.534, 21.349], [-16.449, 0.399, 18.158], [-20.247, 2.618, 19.764], [-20.264, 4.835, 21.324], [-18.342, 3.74, 18.152], [-14.53, -0.678, 19.741], [-14.545, 1.514, 21.336], [-12.613, 0.421, 18.161], [-16.458, 2.614, 19.755], [-16.495, 4.82, 21.372], [-14.578, 3.77, 18.211], [-18.361, 5.933, 19.753], [-18.385, 8.121, 21.354], [-16.432, 7.098, 18.233], [-12.645, 2.617, 19.776], [-12.626, 4.788, 21.411], [-10.773, 3.708, 18.185], [-14.557, 5.926, 19.881], [-14.555, 8.141, 21.446], [-12.659, 7.019, 18.313], [-16.44, 9.252, 19.831], [-16.44, 11.462, 21.36], [-14.46, 10.331, 18.257], [-8.81, 2.616, 19.73], [-8.787, 4.782, 21.352], [-6.915, 3.732, 18.134], [-10.72, 5.903, 19.85], [-10.69, 8.112, 21.425], [-8.854, 6.975, 18.205], [-12.613, 9.232, 19.904], [-12.599, 11.481, 21.391], [-10.692, 10.269, 18.233], [-14.521, 12.553, 19.778], [-14.511, 14.743, 21.338], [-12.591, 13.611, 18.152], [0.061, -0.018, 15.042], [-1.97, 6.584, 15.013], [-2.835, 2.696, 15.038], [-3.795, -1.092, 15.07], [-4.76, -4.878, 15.043], [-4.788, 9.361, 15.06], [-5.73, 5.499, 15.083], [-6.683, 1.653, 15.12], [-7.68, -2.156, 15.039], [-8.559, -6.034, 14.975], [-9.496, 4.449, 15.08], [-10.524, 0.555, 15.082], [-2.174, 0.511, 13.752], [-4.189, 7.154, 13.743], [-5.087, 3.284, 13.815], [-6.036, -0.526, 13.8], [-6.988, -4.339, 13.747], [-6.981, 9.956, 13.726], [-7.934, 6.114, 13.786], [-8.904, 2.212, 13.83], [-9.918, -1.644, 13.77], [-10.823, -5.531, 13.752], [-11.714, 4.958, 13.764], [-12.724, 1.076, 13.745], [-5.379, 11.561, 12.34], [-3.522, 4.943, 12.398], [-4.426, 1.096, 12.418], [-5.393, -2.705, 12.374], [-10.156, 6.65, 12.396], [-6.378, 7.746, 12.358], [-7.314, 3.872, 12.447], [-8.282, 0.011, 12.435], [-9.243, -3.84, 12.389], [-10.144, -7.729, 12.385], [-11.116, 2.74, 12.404], [-12.123, -1.119, 12.366], [0.0, 0.0, 9.77], [-1.908, 6.61, 9.77], [-2.862, 2.754, 9.77], [-3.816, -1.102, 9.77], [-4.77, -4.957, 9.77], [-4.77, 9.364, 9.77], [-5.724, 5.508, 9.77], [-6.678, 1.652, 9.77], [-7.632, -2.203, 9.77], [-8.586, -6.059, 9.77], [-9.54, 4.407, 9.77], [-10.494, 0.551, 9.77], [-2.226, 0.551, 8.44], [-4.134, 7.161, 8.44], [-5.088, 3.305, 8.44], [-6.042, -0.551, 8.44], [-6.996, -4.407, 8.44], [-6.996, 9.915, 8.44], [-7.95, 6.059, 8.44], [-8.904, 2.203, 8.44], [-9.858, -1.652, 8.44], [-10.812, -5.508, 8.44], [-11.767, 4.957, 8.44], [-12.721, 1.102, 8.44], [-5.406, 11.567, 7.082], [-3.498, 4.957, 7.082], [-4.452, 1.102, 7.082], [-5.406, -2.754, 7.082], [-10.176, 6.61, 7.082], [-6.36, 7.712, 7.082], [-7.314, 3.856, 7.082], [-8.268, 0.0, 7.082], [-9.222, -3.856, 7.082], [-10.176, -7.712, 7.082], [-11.13, 2.754, 7.082], [-12.085, -1.102, 7.082]]}}], "notes_on_the_results": {"notes": ["in the second cell, the contact's top layer has distorted, by up to 0.08 Å, as in a charge density wave that fits this cell or by the sheet's pull, while the slab's bottom was held flat, so the barriers and the step in the vacuum level include any change that this makes in the contact", "in the slab's own method the sheet's conduction edge lies at −0.05 eV from the Fermi level, so with 0.1 eV of smearing electrons enter that band and hold the Fermi level there; the electron barrier uses HSE06's edge with its spin–orbit shift, which lies at +0.19 eV from that one"]}, "run_times": ["starting structure from the learned potential PET-MAD, 2 runs (9 to 111 atoms): 21 to 27 s each on 16 vCPUs (AMD EPYC).", "r²SCAN+rVV10 relaxation in our DFT code (9 atoms): 58 s on 16 vCPUs (Intel Xeon).", "r²SCAN+rVV10 single point in our DFT code (9 atoms): 37 s on 16 vCPUs (Intel Xeon).", "r²SCAN+rVV10 single points on the whole and its two parts in our DFT code (9 atoms): 33 s on 16 vCPUs (Intel Xeon).", "r²SCAN+rVV10 relaxation in our DFT code (111 atoms): 594 s on 60 vCPUs (AMD EPYC).", "r²SCAN+rVV10 single point in our DFT code (111 atoms): 263 s on 60 vCPUs (AMD EPYC).", "r²SCAN+rVV10 single points on the whole and its two parts in our DFT code (111 atoms): 294 s on 60 vCPUs (AMD EPYC)."]}